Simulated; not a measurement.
{"formula": "Ti8FeCu3", "space_group": "P4/mmm", "property": "electric field gradients and quadrupole couplings", "method": {"name": "r²SCAN", "program": "dft", "known_error": "In our tests on 74 crystals, 83 quadrupole couplings of various elements lay typically 10% from the measured ones, and within 25% four times in five, though small ones can be far off."}, "notes": ["The gradients are for atoms at rest. Vzz is the tensor's principal value of largest size. A coupling is the size of eQVzz/h, for the isotope's tabulated quadrupole moment Q (Stone, IAEA, INDC(NDS)-0833, 2021). A site's number counts its element's sites in the structure's order.", "The remaining notes are on the crystal's structure and ground state.", "r²SCAN puts the magnetic metals Cr, Fe and Co too low in energy beside many of their compounds, so one that has been made can seem unstable, most of all where that element is among its competing phases."], "caution": "Some of these results are doubtful; see the notes after them.", "structure": {"cell": {"a": 2.937, "c": 20.765}, "sites": [["Ti", "2g", 0, 0, 0.1618], ["Ti", "2g", 0, 0, 0.3271], ["Ti", "2h", 0.5, 0.5, 0.0709], ["Ti", "2h", 0.5, 0.5, 0.4177], ["Fe", "1a", 0, 0, 0], ["Cu", "1b", 0, 0, 0.5], ["Cu", "2h", 0.5, 0.5, 0.2446]], "relaxed_in": "r²SCAN", "starting_structure": "a calculated one, made by putting other elements into a structure from the Materials Project or the Crystallography Open Database and relaxing it with the learned potential PET-OMat"}, "values": {"sites": {"Ti1": {"Vzz_1e21_V_per_m2": 0.91, "asymmetry": 0.0, "isotope": "49Ti", "quadrupole_coupling_size_MHz": 5.44, "highest_NQR_line_MHz": 1.17}, "Ti2": {"Vzz_1e21_V_per_m2": -0.33, "asymmetry": 0.0, "isotope": "49Ti", "quadrupole_coupling_size_MHz": 1.99, "highest_NQR_line_MHz": 0.427}, "Ti3": {"Vzz_1e21_V_per_m2": null}, "Ti4": {"Vzz_1e21_V_per_m2": -0.05, "asymmetry": 0.0, "isotope": "49Ti", "quadrupole_coupling_size_MHz": 0.27, "highest_NQR_line_MHz": 0.058}, "Fe": {"Vzz_1e21_V_per_m2": 0.86, "asymmetry": 0.0}, "Cu1": {"Vzz_1e21_V_per_m2": -4.16, "asymmetry": 0.0, "Vzz_axis": "along c", "isotope": "63Cu", "quadrupole_coupling_size_MHz": 22.1, "highest_NQR_line_MHz": 11.1}, "Cu2": {"Vzz_1e21_V_per_m2": -3.85, "asymmetry": 0.0, "Vzz_axis": "along c", "isotope": "63Cu", "quadrupole_coupling_size_MHz": 20.5, "highest_NQR_line_MHz": 10.2}}}, "ground_state": {"method": "r²SCAN", "program": "dft", "energy_above_hull_meV_per_atom": 18, "magnetic_order": "none"}, "notes_on_the_results": {"notes": ["In 10²¹ V/m², Vzz comes out as +0.14 (asymmetry 0.00) at Ti3. That isn't given as a value, since it changes much with the k-points.", "By Löwdin's projections, Cu1's d orbitals hold 9.67 electrons, and dxy + dx²−y² − (dxz + dyz)/2 − dz² is −0.02, with z along the axis of Vzz; Cu2's d orbitals hold 9.67 electrons, and dxy + dx²−y² − (dxz + dyz)/2 − dz² is −0.02, with z along the axis of Vzz. These counts move charge from anions to cations, so they compare only between sites with like neighbours, and to about 0.03 electron. A positive imbalance makes Vzz more positive, but uneven p orbitals, which aren't counted, often outweigh it.", "At Ti1, Ti2, Ti4 and Fe, a coarser mesh of k-points may change the gradient by up to a quarter, or by 0.04 × 10²¹ V/m² where it is small."]}, "run_times": {"this_property": ["r²SCAN single point with electric field gradients (12 atoms, 1,024 k-points): 16 s on 16 vCPUs (AMD EPYC).", "r²SCAN single point with electric field gradients (12 atoms, 576 k-points): 46 s on 4 vCPUs (AMD EPYC).", "r²SCAN single point (12 atoms, 576 k-points): 64 s on 4 vCPUs (AMD EPYC).", "Together these used 12 vCPU-minutes."]}}